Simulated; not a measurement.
{"formula": "MnPt5Au2", "space_group": "I4/mmm", "property": "magnetocrystalline anisotropy and orbital moments", "method": {"name": "r²SCAN with spin–orbit coupling, in the projected form, by second variation, summed by tetrahedra", "program": "dft", "known_error": "On 20 ferromagnetic metals in our tests, given their measured structures and orders, it had the measured easy direction for 16 and the anisotropy constant within a factor of two for 10, but another order can reverse its sign. r²SCAN has no unique form for spins that can tilt. On 60 random magnets with small cells, in the DFT code but with smearing, older PAW data and coarser k-meshes, the spin–orbit part in its multicollinear form, which we trust less, differed from the projected form's by a median of 21%, and had the other sign for 6. In the projected form, second variation came within 10% of self-consistent runs for 56 of the 58 of those that had both."}, "notes": ["The anisotropy field is 2K/M, the magnetic hardness is √(K/μ₀M²), and the bound on the energy product is for a coercivity as large as that field.", "With so heavy an element, second variation can be a third off a self-consistent result.", "The anisotropy is for 0 K, and includes the dipolar energy. We haven't tested the orbital moments against measurements.", "An element's sites are numbered as they come in the structure.", "The remaining notes are on the crystal's structure and ground state.", "r²SCAN can give a metal moments that are too large, or that the real one lacks, and can choose the wrong order."], "caution": "The crystal's structure or ground state is in some doubt; see the notes after the results.", "structure": {"cell": {"a": 3.965, "c": 15.98}, "sites": [["Mn", "2a", 0, 0, 0], ["Pt", "2b", 0, 0, 0.5], ["Pt", "8g", 0, 0.5, 0.1184], ["Au", "4e", 0, 0, 0.2522]], "relaxed_in": "r²SCAN", "starting_structure": "a calculated one from the Alexandria database"}, "values": {"anisotropy_constant_MJ_per_m3": 3.25, "anisotropy_energy_meV_per_magnetic_atom": 2.5, "easy_axis": "c", "direction_is_clear_of_the_k_point_error": true, "anisotropy_field_T": 16, "magnetic_hardness_parameter": 3.98, "bound_on_the_energy_product_kJ_per_m3": 51, "spin_magnetisation_T": 0.51, "orbital_moments_μB": {"spins along c": {"Mn": 0.029, "Pt1": 0.051, "Pt2": 0.034, "Au": 0.007}, "spins along a": {"Mn": 0.031, "Pt1": 0.056, "Pt2": 0.045, "Au": 0.009}}}, "ground_state": {"method": "r²SCAN", "program": "dft", "energy_above_hull_meV_per_atom": 40, "magnetic_order": "ferromagnetic", "kind_of_order_is_decided_in_this_method": false}, "notes_on_the_results": {"notes": ["Spin–orbit coupling is added to the collinear state by second variation. In r²SCAN the spin moments within atomic spheres are Mn 4.09, Pt1 0.39, Pt2 0.23, Au 0.03 μB. The magnetic atoms are taken to be those of Mn.", "The easy axis is c. Spins at right angles to it, along a, cost 2.55 meV per magnetic atom more, so K = 3.25 MJ/m³, to within about 0.13 from the k-points and how they are summed.", "In meV per magnetic atom, the energy along a less that along c is made of +2.60 from spin–orbit coupling in second variation with smearing, +0.01 from removing the smearing and −0.07 from the dipolar fields between the atoms (without a sample's shape). Half the change in each element's spin–orbit energy is Mn −0.04, Pt +3.52, Au −0.86. That splits what two elements cause together equally between them, and would add up to the first part if second order were exact.", "Orbital moments are means over a site's atoms, projected on orthogonalised (Löwdin) atomic orbitals, in second variation, and positive where parallel to the atom's spin.", "The dipolar part is summed over the spin density of the run without spin–orbit coupling. It leaves out each atom's field on itself, taking an atom to be all the points that lie nearest to it.", "In its projected form, r²SCAN sees the spin density only along the direction that is being tested, so a tilt of the spins away from that direction has no exchange field.", "The finest k-mesh has 13,824 points. The directions' energies are summed on it by tetrahedra, which have no smearing but converge more slowly with the k-mesh. The density, the spin and orbital moments and the elements' shares have a Gaussian smearing of 0.1 eV. The PAW data and the cutoff, of 627 eV, are the defaults of the DFT code.", "The remaining notes are on the crystal's structure and ground state.", "The magnetic order is undecided, since the lowest states are too close to rank with confidence."]}, "run_times": {"this_property": ["r²SCAN single point (8 atoms, 512 k-points, spin-polarised): 53 s on 4 vCPUs (Intel Xeon).", "NumPy and SciPy, dipolar sum over the spin density: 6 s on 4 vCPUs (Intel Xeon).", "r²SCAN single point with force-theorem magnetic anisotropy, continued from the converged state, 3 runs (8 atoms, 512 k-points, spin-polarised): from 1.8 min to 12 min (13,824-point k-mesh for the non-self-consistent bands) on 4 vCPUs (Intel Xeon), summing to 19 min.", "Together these used 81 vCPU-minutes."]}}